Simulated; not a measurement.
{"formula": "BiOI", "space_group": "P4/nmm", "property": "the electronic and static permittivities, Born charges and optical vibrations at Γ", "method": {"name": "the dielectric response, starting from the crystal as relaxed in HSE06+D3", "program": "our DFT code", "run_in": "HSE06+D3", "as_run": ["Our DFT code calculated the response to a field and the vibrations at Γ by perturbation theory in HSE06+D3, for the relaxed crystal."], "by_quantity": ["birefringence: HSE06+D3, of the electrons alone, at long wavelengths; in size", "refractive index: HSE06+D3, of the electrons alone, at long wavelengths"], "in_general": "Perturbation theory gives the electronic permittivity and, except in most magnets, the Born charges. Where it can't take the ground state's functional, another stands in. Harmonic vibrations give the ions' part. Against measurements, r²SCAN's electronic permittivity was typically 5% off (HSE06's 2%), at worst 31% high or 66% low, and the top frequency 3%. Across 120 crystals, r²SCAN's static permittivity was typically 4% off below 20, and 21% above. Our DFT code gives the electrons' response and force constants. A repeat uses VASP. Our own scripts take slopes where runs give only forces or Berry phases, impose symmetry and sum rules, find the modes, and apply Gonze and Lee's formulas."}, "notes": ["Our DFT code calculated the response to a field and the vibrations at Γ by perturbation theory in HSE06+D3, for the relaxed crystal."], "structure": {"origin_choice": 2, "cell": {"a": 3.945, "c": 8.944}, "sites": [["Bi", "2c", 0.25, 0.25, 0.1359], ["O", "2a", 0.75, 0.25, 0], ["I", "2c", 0.25, 0.25, 0.662]], "relaxed_in": "HSE06+D3", "starting_structure": "a measured one from the Crystallography Open Database"}, "values": {"electronic_permittivity": 7.05, "static_permittivity": 46.1, "refractive_index": 2.654, "birefringence": 0.369, "lowest_optical_vibration_at_Γ_in_cm⁻¹": 54, "highest_vibration_at_Γ_without_the_longitudinal_shift_in_cm⁻¹": 462, "highest_vibration_at_Γ_with_the_longitudinal_shift_in_cm⁻¹": 523}, "notes_on_the_results": {"notes": ["Electronic permittivity ε∞, with the ions held: 7.68 in the plane of a and b and 5.77 along c, with a mean of 7.05. Well below the gap and above the vibrations, the mean gives a refractive index of 2.654, and the birefringence is 0.369, with the lower index for a field along c.", "Born charges in e, as means over directions: Bi +5.22 (principal values +3.69, +5.98 and +5.98), O −3.50 (principal values −3.92, −3.92 and −2.65), I −1.72 (principal values −2.06, −2.06 and −1.04).", "Static permittivity, with the ions free and the cell held: 64.4 in the plane of a and b and 9.44 along c, with a mean of 46.1. Of the 39.1 that the ions add to the mean, 30.6 comes from the vibration at 54 cm⁻¹ (kinetic energy 61% I and 39% Bi) and 7.21 from that at 252 cm⁻¹ (95% O). The polar vibrations' mean frequency, weighted by what each adds and taken over inverse squares, is 61 cm⁻¹.", "Optical vibrations at Γ, without the longitudinal shift, in cm⁻¹: 54* (×2), 66 (×2), 70 (×2), 97, 98*, 162, 252* (×2), 376, 418 (×2), 462*. Those marked * are infrared-active. The lowest one's kinetic energy is 61% I and 39% Bi, and the highest one's 95% O. With the field that a long polar wave brings, the highest frequency in any direction is 523 cm⁻¹."]}, "run_times": {"this_calculation": ["Our DFT code, HSE06+D3 DFPT Γ-point phonons with their ground state (6 atoms, 147 k-points): 88 s on 32 vCPUs (AMD EPYC).", "Our DFT code, HSE06 single point (6 atoms, 32 k-points): 12 s on 16 vCPUs (AMD EPYC).", "Our DFT code, HSE06 DFPT permittivity and Born charges with their ground state (6 atoms, 32 k-points, 128-point k-mesh for the field's response in a reduced basis, 18-point k-mesh for the exact exchange in that response): 7.8 min on 32 vCPUs (Intel Xeon).", "Together these used 5.0 vCPU-hours."]}}